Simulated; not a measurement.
{"formula": "RbNdSe2", "space_group": "R-3m", "property": "electric field gradients and quadrupole couplings", "method": {"name": "r²SCAN+rVV10", "program": "our DFT code", "known_error": "In our tests on 74 crystals, 83 quadrupole couplings of various elements lay typically 10% from the measured ones, and within 25% four times in five, though small ones can be far off."}, "notes": ["The gradients are for atoms at rest. Vzz is the tensor's principal value of largest size. A coupling is the size of eQVzz/h, for the isotope's tabulated quadrupole moment Q (Stone, IAEA, INDC(NDS)-0833, 2021).", "Any hyperfine field from the 4f moments of Nd is left out.", "The remaining notes are on the crystal's structure and ground state.", "Nd is calculated as trivalent, with its 4f electrons held in the core, so their moment and levels are left out. Its PAW file is pslibrary's, regenerated with an added f projector that was set by agreement with VASP.", "The gap in r²SCAN+rVV10 is usually too narrow, but the 4f levels that are left out, above all Pr's and Tb's, can really lie inside a wide gap, and make the real one narrower still."], "structure": {"cell": {"a": 4.335, "c": 23.738}, "sites": [["Rb", "3a", 0, 0, 0], ["Nd", "3b", 0, 0, 0.5], ["Se", "6c", 0, 0, 0.2346]], "relaxed_in": "r²SCAN+rVV10", "starting_structure": "a measured one from the Crystallography Open Database"}, "values": {"sites": {"Rb": {"Vzz_1e21_V_per_m2": -4.35, "asymmetry": 0.0, "Vzz_axis": "along c", "isotope": "87Rb", "quadrupole_coupling_size_MHz": 14.0, "highest_NQR_line_MHz": 7.02}, "Nd": {"Vzz_1e21_V_per_m2": null}, "Se": {"Vzz_1e21_V_per_m2": 0.118, "asymmetry": 0.0}}}, "ground_state": {"method": "r²SCAN+rVV10", "program": "our DFT code", "energy_above_hull_meV_per_atom": 0, "magnetic_order_without_4f_moments": "none"}, "notes_on_the_results": {"notes": ["In 10²¹ V/m², Vzz comes out as +2.82 (asymmetry 0.00) at Nd. That isn't given as a value, since the 4f electrons are frozen as a round shell, which leaves out their own gradient."]}, "run_times": {"this_property": ["Our DFT code, r²SCAN+rVV10 single point with electric field gradients (4 atoms, 338 k-points): 8 s on 4 vCPUs (AMD EPYC)."]}}